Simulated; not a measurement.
{"formula": "CsPdPuCl6", "space_group": "P312", "property": "Bader charges", "method": {"name": "r²SCAN+U (U = 1 eV on Pu), with Bader's analysis of the density", "program": "our DFT code", "known_error": "In our tests on over 100 crystals, our DFT code's and VASP's mean charges of an element differed by 0.01 e in the median, and by about 0.3 e at most, in perchlorates, where our DFT code's match a calculation with all the electrons."}, "notes": ["A Bader charge is not an oxidation state: in a salt it's usually smaller, and in an alloy it also counts how the atoms share the space.", "Our own script averages the atoms' charges, and gives any maximum of the density on a bond between two like atoms of a non-metal or metalloid to those atoms.", "The values leave out spin–orbit coupling.", "The remaining notes are on the crystal's structure and ground state.", "With spin–orbit coupling a gap in r²SCAN+U is usually too narrow, so it needn't be nearer the real one than the gap without.", "r²SCAN+U can choose the wrong magnetic order, or give one to a crystal that really has none."], "caution": "The crystal's structure or ground state is in some doubt; see the notes after the results.", "structure": {"cell": {"a": 6.783, "c": 7.94}, "sites": [["Cs", "1a", 0, 0, 0], ["Pd", "1d", "1/3", "2/3", 0.5], ["Pu", "1f", "2/3", "1/3", 0.5], ["Cl", "6l", 0.0211, 0.3729, 0.6891]], "relaxed_in": "r²SCAN+U (U = 1 eV on Pu)", "starting_structure": "a calculated one from the Alexandria database"}, "values": {"mean_charges_e": {"Cs": 0.91, "Pd": 0.88, "Pu": 2.08, "Cl": -0.64}, "mean_basin_volumes_Å3": {"Cs": 39.4, "Pd": 16.0, "Pu": 20.5, "Cl": 33.1}}, "ground_state": {"method": "r²SCAN+U", "program": "our DFT code", "energy_above_hull_meV_per_atom": 55, "magnetic_order": "ferrimagnetic", "kind_of_order_is_decided_in_this_method": false}, "notes_on_the_results": {"notes": ["The basins leave out 13% of the cell, where the density is under 0.001 electrons per bohr³.", "The remaining notes are on the crystal's structure and ground state.", "The ground state's moments on plutonium are the spins alone, without the orbital moments that spin–orbit coupling brings. The real moments on plutonium, and their order, may be quite different, or they may vanish.", "The magnetic order is undecided, since the lowest states are too close to rank with confidence.", "An order of the f orbitals strains the crystal by up to 0.3% and shifts atoms by up to 0.03 Å, which is averaged out in the structure that is given.", "The crystal has moments on Pd, which has no U, and in our tests on such compounds the gap in r²SCAN+U was typically a third of HSE06's."]}, "run_times": {"this_property": ["Our DFT code, r²SCAN+U single point with Bader charges (9 atoms, 144 k-points, spin-polarised): 50 s on 16 vCPUs (Intel Xeon)."]}}